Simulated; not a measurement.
{"formula": "Ba6AgTe2I3", "space_group": "C2/m", "property": "Bader charges", "method": {"name": "r²SCAN+rVV10, with Bader's analysis of the density", "program": "our DFT code", "known_error": "In our tests on over 100 crystals, our DFT code's and VASP's mean charges of an element differed by 0.01 e in the median, and by about 0.3 e at most, in perchlorates, where our DFT code's match a calculation with all the electrons."}, "notes": ["A Bader charge is not an oxidation state: in a salt it's usually smaller, and in an alloy it also counts how the atoms share the space.", "Our own script averages the atoms' charges, and gives any maximum of the density on a bond between two like atoms of a non-metal or metalloid to those atoms.", "Electrons between the atoms, as in an electride, count as an atom's unless the density has a maximum there.", "The values leave out spin–orbit coupling.", "The remaining notes are on the crystal's structure and ground state.", "r²SCAN+rVV10 can give a metal moments that are too large, or that the real one lacks, and can choose the wrong order."], "structure": {"cell": {"a": 8.617, "b": 14.889, "c": 8.512, "beta": 109.64}, "sites": [["Ag", "2a", 0, 0, 0], ["Ba", "4i", 0.244, 0, 0.7675], ["Ba", "8j", 0.2358, 0.161, 0.2256], ["Te", "4g", 0, 0.3348, 0], ["I", "2d", 0, 0.5, 0.5], ["I", "4h", 0, 0.1754, 0.5]], "relaxed_in": "r²SCAN+rVV10", "starting_structure": "a calculated one from the Alexandria database"}, "values": {"mean_charges_e": {"Ag": -1.85, "Ba": 1.27, "Te": -1.5, "I": -0.92}, "mean_basin_volumes_Å3": {"Ag": 53.3, "Ba": 31.6, "Te": 54.8, "I": 54.0}}, "ground_state": {"method": "r²SCAN+rVV10", "program": "our DFT code", "energy_above_hull_meV_per_atom": 22, "magnetic_order": "antiferromagnetic"}, "run_times": {"this_property": ["Our DFT code, r²SCAN+rVV10 single point with Bader charges (24 atoms, 108 k-points, spin-polarised): 5.9 min on 16 vCPUs (Intel Xeon)."]}}